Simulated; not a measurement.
{"material": "amorphous Hf₀.₉Zr₀.₁O₁.₇₁N₀.₁₉ on Si", "family": "amorphous insulators on silicon, germanium and other cubic channels", "design": {"channel": "Si", "host": "Hf", "guest": "Zr", "share": 0.1, "nitrogen": 0.1}, "what": "one cell of amorphous Hf₀.₉Zr₀.₁O₁.₇₁N₀.₁₉", "formula": "Hf31Zr3N6O59", "method": "Quenched from the melt with the learned potential PET-MAD, which also gave the vibrations, and relaxed with its cell in r²SCAN (our DFT code). The gap with vibrations is from one snapshot, so its difference from the gap at rest is noisy. A gap is at Γ. It passes over one filled level for every 20 anions, and up to as many empty ones that are spread over fewer than ten atoms. The optical permittivity is from r²SCAN in VASP.", "check_against_measurements": {"summary": "This method failed its check, against internal photoemission from one group on 12 channels and photoemission from seven groups on silicon. Between channels, a change in the insulator's conduction edge over the channel's valence edge was 0.68 eV off (root mean square), where 0.5 was allowed and predicting no change gives 0.70. A change of insulator was 0.69 eV off for electrons, against 0.64, and 0.87 for holes, against 0.92. Without silica, both were about twice as far off as predicting no change. Against internal photoemission, the conduction edges of insulators other than silica lay 0.5 eV too low on silicon, on average, and 0.5 eV too high on germanium. Barriers for holes were 0.7 eV too high on average, and Al₂O₃'s and HfO₂'s on silicon 0.9 to 2.3 eV too high. Nine of the alloy channels weren't compared, SiGe among them. The channel's gap, which the barrier for electrons subtracts, is unchecked, as are the density, the permittivity and the bonds.", "properties": {}}, "caveats": ["By our own rule, a cell is partly crystallised if its cations' strongest Bragg peak is over half a perfect crystal's. Glassy ones have 0.15 to 0.4 of it, and some lie between.", "The hybrid's gaps of these glasses can miss those of real films by about 2 eV either way. Silica's is 9.9 eV against a measured 8.9 (Afanas'ev and Stesmans, 2000)."], "quench_ps": 13.8, "partly_crystallised": false, "density_g_cm3": 9.017, "optical_permittivity_zz": 4.62, "gap_ev": {"r2scan": 3.685, "hse06": 4.603, "dielectric_dependent_pbe0": 5.075, "dielectric_dependent_pbe0_with_vibrations": 5.254}, "cations": {"Hf": {"anions_around": 6.452, "median_bond_angstrom": 2.11}, "Zr": {"anions_around": 7.0, "median_bond_angstrom": 2.205}}, "largest_force_left_ev_angstrom": 0.029, "structure_from_learned_potential": {"lattice_angstrom": [[10.818, 0.0, 0.0], [0.0, 10.818, 0.0], [0.0, 0.0, 10.818]], "sites_fractional": [["O", 0.0586, 0.1037, 0.8194], ["O", 0.3267, 0.9236, 0.9721], ["O", 0.7562, 0.9181, 0.7039], ["Hf", 0.6906, 0.4183, 0.1928], ["Hf", 0.6247, 0.1234, 0.2817], ["O", 0.5458, 0.5078, 0.2899], ["Hf", 0.0237, 0.7, 0.5553], ["Hf", 0.1357, 0.9807, 0.5166], ["O", 0.492, 0.7364, 0.6154], ["O", 0.1137, 0.1234, 0.4018], ["Hf", 0.5033, 0.5344, 0.8891], ["N", 0.8558, 0.9229, 0.9626], ["O", 0.3074, 0.7768, 0.1654], ["Hf", 0.3634, 0.5994, 0.5758], ["O", 0.6347, 0.7535, 0.3897], ["O", 0.5329, 0.2901, 0.2182], ["O", 0.5458, 0.7872, 0.1287], ["Zr", 0.7341, 0.0811, 0.6011], ["O", 0.8629, 0.4888, 0.1387], ["O", 0.2927, 0.4691, 0.4633], ["Hf", 0.7911, 0.8554, 0.3483], ["Hf", 0.1594, 0.3451, 0.4864], ["O", 0.6154, 0.6983, 0.8418], ["O", 0.4857, 0.3344, 0.8552], ["O", 0.0546, 0.5234, 0.4674], ["O", 0.2831, 0.262, 0.095], ["N", 0.3697, 0.6948, 0.4014], ["O", 0.7749, 0.2828, 0.6406], ["Hf", 0.4201, 0.0899, 0.591], ["O", 0.4245, 0.447, 0.047], ["Hf", 0.3183, 0.3202, 0.7638], ["O", 0.1226, 0.8709, 0.8626], ["Hf", 0.8043, 0.576, 0.7816], ["O", 0.2823, 0.2757, 0.3507], ["Hf", 0.4449, 0.3548, 0.3979], ["Hf", 0.4732, 0.8446, 0.442], ["Hf", 0.1804, 0.1751, 0.2256], ["Zr", 0.9369, 0.9582, 0.7918], ["O", 0.3817, 0.5055, 0.7468], ["Hf", 0.9143, 0.1352, 0.3719], ["O", 0.5711, 0.1523, 0.7018], ["O", 0.5189, 0.9628, 0.3001], ["Hf", 0.2422, 0.0165, 0.8276], ["Hf", 0.2114, 0.6995, 0.3028], ["Hf", 0.9587, 0.4603, 0.3091], ["Hf", 0.9496, 0.2352, 0.7184], ["O", 0.0437, 0.6167, 0.2496], ["O", 0.6209, 0.571, 0.0644], ["O", 0.7422, 0.6058, 0.6173], ["O", 0.567, 0.9605, 0.5673], ["O", 0.7591, 0.0256, 0.1633], ["O", 0.6092, 0.9231, 0.9212], ["N", 0.1066, 0.5974, 0.9725], ["O", 0.8747, 0.7359, 0.4522], ["O", 0.3298, 0.9642, 0.4775], ["O", 0.0318, 0.8766, 0.6355], ["Hf", 0.0957, 0.5218, 0.7902], ["Hf", 0.9573, 0.6484, 0.0848], ["O", 0.9688, 0.6536, 0.7291], ["O", 0.5195, 0.4804, 0.527], ["Hf", 0.2156, 0.7664, 0.9873], ["O", 0.2845, 0.5463, 0.2096], ["N", 0.8115, 0.1399, 0.8265], ["O", 0.9843, 0.3103, 0.4159], ["O", 0.0081, 0.1215, 0.171], ["O", 0.7732, 0.4883, 0.3549], ["O", 0.8332, 0.6628, 0.9456], ["O", 0.1348, 0.8033, 0.4378], ["O", 0.1991, 0.3923, 0.8882], ["O", 0.8232, 0.7795, 0.1711], ["O", 0.6601, 0.2558, 0.9957], ["O", 0.9539, 0.9473, 0.3222], ["O", 0.3337, 0.1714, 0.8787], ["O", 0.4062, 0.9569, 0.7408], ["O", 0.7721, 0.2574, 0.2714], ["O", 0.1902, 0.6238, 0.6541], ["O", 0.3783, 0.6588, 0.9693], ["Hf", 0.4591, 0.2544, 0.0292], ["Hf", 0.4197, 0.9387, 0.135], ["O", 0.2287, 0.0789, 0.6482], ["O", 0.0898, 0.3692, 0.1967], ["O", 0.5264, 0.1885, 0.44], ["N", 0.7476, 0.0408, 0.4127], ["Hf", 0.6588, 0.5848, 0.4627], ["O", 0.3551, 0.2739, 0.5866], ["Hf", 0.5704, 0.8621, 0.738], ["Hf", 0.9463, 0.9517, 0.1289], ["Zr", 0.2108, 0.4404, 0.0749], ["Hf", 0.6702, 0.2776, 0.7967], ["N", 0.9363, 0.1062, 0.5766], ["O", 0.6704, 0.4608, 0.8285], ["O", 0.5293, 0.0857, 0.0893], ["O", 0.2771, 0.0264, 0.2064], ["Hf", 0.6916, 0.7712, 0.0098], ["O", 0.1275, 0.3437, 0.671], ["O", 0.0712, 0.8121, 0.1074], ["Hf", 0.7168, 0.0636, 0.9826], ["Hf", 0.4542, 0.6201, 0.1572], ["O", 0.9296, 0.4266, 0.7928]]}, "structure_after_r2scan": {"lattice_angstrom": [[10.646, 0.003, -0.151], [0.003, 10.887, -0.096], [-0.151, -0.096, 10.863]], "sites_fractional": [["O", 0.0635, 0.1054, 0.8224], ["O", 0.3342, 0.9143, 0.9636], ["O", 0.7582, 0.9217, 0.7055], ["Hf", 0.6898, 0.4135, 0.185], ["Hf", 0.6198, 0.1233, 0.2852], ["O", 0.547, 0.5092, 0.2848], ["Hf", 0.0222, 0.6982, 0.5561], ["Hf", 0.1198, 0.9803, 0.5134], ["O", 0.4904, 0.74, 0.6113], ["O", 0.1191, 0.1328, 0.404], ["Hf", 0.5048, 0.5325, 0.892], ["N", 0.8598, 0.9264, 0.9687], ["O", 0.3151, 0.7801, 0.1646], ["Hf", 0.3638, 0.5983, 0.5722], ["O", 0.6298, 0.7561, 0.3813], ["O", 0.5288, 0.2897, 0.2212], ["O", 0.5506, 0.7897, 0.1245], ["Zr", 0.7333, 0.083, 0.6001], ["O", 0.8623, 0.4843, 0.1365], ["O", 0.2923, 0.4611, 0.4643], ["Hf", 0.7883, 0.8577, 0.3461], ["Hf", 0.1657, 0.3298, 0.4872], ["O", 0.6114, 0.7009, 0.8412], ["O", 0.4878, 0.3343, 0.8617], ["O", 0.049, 0.5251, 0.473], ["O", 0.2786, 0.2602, 0.0915], ["N", 0.3631, 0.6936, 0.4015], ["O", 0.7748, 0.2769, 0.6468], ["Hf", 0.4146, 0.0867, 0.5896], ["O", 0.4214, 0.4459, 0.05], ["Hf", 0.3183, 0.3191, 0.7644], ["O", 0.1172, 0.8736, 0.8691], ["Hf", 0.8043, 0.5778, 0.7799], ["O", 0.2904, 0.2719, 0.3456], ["Hf", 0.4508, 0.3573, 0.3948], ["Hf", 0.4677, 0.8445, 0.4407], ["Hf", 0.1802, 0.1762, 0.2232], ["Zr", 0.9393, 0.9602, 0.7963], ["O", 0.3851, 0.4992, 0.7416], ["Hf", 0.9118, 0.1398, 0.3676], ["O", 0.5696, 0.1535, 0.7039], ["O", 0.513, 0.9647, 0.2997], ["Hf", 0.2443, 0.0138, 0.8263], ["Hf", 0.205, 0.709, 0.295], ["Hf", 0.9612, 0.4586, 0.3133], ["Hf", 0.9545, 0.2356, 0.7213], ["O", 0.0407, 0.6152, 0.2544], ["O", 0.6201, 0.5699, 0.0609], ["O", 0.7399, 0.6115, 0.6169], ["O", 0.5661, 0.9615, 0.5659], ["O", 0.7608, 0.0186, 0.1709], ["O", 0.6131, 0.9293, 0.9192], ["N", 0.1045, 0.5956, 0.9734], ["O", 0.8663, 0.733, 0.4492], ["O", 0.3239, 0.9654, 0.4706], ["O", 0.0281, 0.8768, 0.6379], ["Hf", 0.0981, 0.5228, 0.7874], ["Hf", 0.9551, 0.6408, 0.0866], ["O", 0.9701, 0.6545, 0.73], ["O", 0.5254, 0.4862, 0.5207], ["Hf", 0.2153, 0.7643, 0.9879], ["O", 0.2811, 0.5548, 0.2048], ["N", 0.8159, 0.1427, 0.8363], ["O", 0.9818, 0.3107, 0.4197], ["O", 0.0012, 0.119, 0.1786], ["O", 0.7744, 0.4853, 0.3513], ["O", 0.8336, 0.6666, 0.9444], ["O", 0.1297, 0.8001, 0.4404], ["O", 0.2025, 0.3941, 0.8876], ["O", 0.8284, 0.78, 0.171], ["O", 0.665, 0.2646, 0.0074], ["O", 0.9597, 0.9483, 0.3353], ["O", 0.3363, 0.1695, 0.8773], ["O", 0.4073, 0.9573, 0.7368], ["O", 0.7714, 0.2534, 0.2695], ["O", 0.1931, 0.627, 0.6556], ["O", 0.3761, 0.6551, 0.9687], ["Hf", 0.456, 0.2549, 0.0308], ["Hf", 0.422, 0.9397, 0.1294], ["O", 0.2236, 0.0712, 0.6477], ["O", 0.0908, 0.3673, 0.199], ["O", 0.5306, 0.1926, 0.4431], ["N", 0.747, 0.0417, 0.4136], ["Hf", 0.665, 0.5904, 0.4551], ["O", 0.3456, 0.2661, 0.5872], ["Hf", 0.5723, 0.864, 0.7359], ["Hf", 0.9508, 0.9447, 0.1369], ["Zr", 0.2103, 0.4395, 0.0753], ["Hf", 0.6718, 0.2771, 0.8022], ["N", 0.9411, 0.1065, 0.578], ["O", 0.6717, 0.4613, 0.8248], ["O", 0.531, 0.0886, 0.09], ["O", 0.2688, 0.0252, 0.1881], ["Hf", 0.6931, 0.7776, 0.0061], ["O", 0.1281, 0.3424, 0.6714], ["O", 0.0783, 0.8043, 0.1182], ["Hf", 0.7234, 0.0679, 0.9891], ["Hf", 0.4558, 0.6233, 0.1573], ["O", 0.9309, 0.4295, 0.7897]]}, "run_times": ["r²SCAN and HSE06 on the channel's crystal in our DFT code (8 atoms): 26 s on 16 vCPUs (Intel Xeon).", "melt, quench and vibrations of the glass with PET-MAD, 6 runs (99 atoms): 2,649 to 2,935 s each on 4 vCPUs (AMD EPYC).", "r²SCAN relaxation of the glass in our DFT code, 6 runs (99 atoms): 264 to 1,214 s each on 16 vCPUs (AMD EPYC, Intel Xeon).", "levels of the glass in our DFT code, once with HSE06 and twice with dielectric-dependent PBE0, 6 runs (99 atoms): 706 to 851 s each on 16 vCPUs (AMD EPYC, Intel Xeon).", "melt and quench of the insulator on the channel with PET-MAD, 10 runs (216 atoms): 578 to 5,066 s each on 16 vCPUs (AMD EPYC, Intel Xeon).", "r²SCAN relaxation of the stack in our DFT code, 10 runs (216 atoms): 151 to 537 s each on 16 vCPUs (AMD EPYC, Intel Xeon)."]}